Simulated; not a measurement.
{"formula": "BaWO4", "space_group": "P2_1/c", "property": "point defect", "of": {"defect": "K on Ba's site", "site": ["Ba", "4e", 0.4969, 0.5633, 0.8536]}, "method": {"name": "HSE06 supercell at one k-point, with the atoms held where r²SCAN left them after a search in PBEsol, and corrected for its size", "program": "VASP 6.6.1, with our DFT code for the band gap and the permittivities, and pydefect 0.10.1 for the correction", "known_error": "Only two deep acceptors' levels were checked, which were 0.06 and 0.13 eV deeper than measured."}, "notes": ["Charges from +1 to −1 were calculated, in a supercell of 96 atoms whose images lie 10.4 Å apart. There, at one mean-value k-point, away from Γ, VASP relaxed eleven defect structures with PBEsol, and then, with r²SCAN, the best at each charge that the defect held. A relaxation stops, often at its first step in the second functional, once it is predicted to gain under 4 meV more in the first or 8 meV in the second, and that gain is counted. One that runs out of steps may have up to 50 meV left. The size correction (after Kumagai and Oba) uses a static permittivity of 13.5 to 18.4 by axis. Of two sites it is on the one that is lowest at a charge of −1, by 0.12 eV in PBEsol. Its other charges were started only there, and on another site its levels may differ.", "This K has no valence electron left to give once the defect's charge is −1, so at +1 the further holes are on the host's atoms. Only the nearest neighbours are listed, so longer bonds may be left out.", "In such a compound of W, HSE06's gap may be too wide as well as too narrow, and the levels' depths err with it.", "The remaining notes are on the crystal's structure and ground state.", "A real form can lie above another if it is made at high pressure or temperature. DFT can also misrank two forms, as r²SCAN puts rutile above anatase, and hcp Co above bcc.", "In a wide-gap oxide of Ti, V, Nb, Ta, Mo or W, the gap in r²SCAN is typically 0 to 15% below the measured edge of absorption, by our tests."], "caution": "Some of these results are doubtful; see the notes after them.", "values": {"host_band_gap_eV": 5.13, "stable_charges": [1, -1], "further_charges_may_be_stable": true, "transition_levels": [{"charges": "+1/-1", "above_valence_band_eV": 1.15, "below_conduction_band_eV": 3.99}]}, "structure": {"cell": {"a": 7.513, "b": 7.168, "c": 14.758, "beta": 116.23}, "sites": [["Ba", "4e", -0.0002, 0.1539, 0.1574], ["Ba", "4e", 0.4969, 0.5633, 0.8536], ["W", "4e", 0.0112, 0.1563, 0.4186], ["W", "4e", 0.4269, 0.5546, 0.5838], ["O", "4e", 0.1237, 0.0736, 0.5746], ["O", "4e", 0.1437, 0.7515, 0.7056], ["O", "4e", 0.1606, 0.1358, 0.974], ["O", "4e", 0.1779, 0.0232, 0.3875], ["O", "4e", 0.2235, 0.7264, 0.5465], ["O", "4e", 0.3797, 0.0856, 0.1718], ["O", "4e", 0.374, 0.1885, 0.83], ["O", "4e", 0.4223, 0.635, 0.4464]], "relaxed_in": "r²SCAN", "starting_structure": "a calculated one from the Materials Project"}, "ground_state": {"method": "r²SCAN", "program": "our DFT code", "energy_above_hull_meV_per_atom": 35, "magnetic_order": "none"}, "notes_on_the_results": {"notes": ["VASP then ran HSE06 on three of the defect's structures and on the perfect cell, with the atoms held. Those are the states that were stable in r²SCAN or might become so, and the hybrid hasn't tested any other charge. The valence-band top is the perfect cell's highest level, moved by r²SCAN's step from its k-point to the true top, and the gap of 5.1 eV is HSE06's by our DFT code. These values leave out spin–orbit coupling, which narrows the ground state's gap by 0.06 eV.", "As the Fermi level rises through the gap, the defect's charge goes from +1 to −1. (+1/−1) lies 1.15 eV above the valence-band top and 3.99 eV below the conduction-band bottom. It takes more than one electron at once, but there the charge 0 lies 0.05 eV higher, so near that a negative U isn't shown.", "Counting from the valence-band top, the study from r²SCAN's energies, in the same gap, has (+1/0) at 0.89 eV; (0/−1) at 1.15 eV.", "At a charge of −1, it has 8 O at 2.60 to 3.15 Å, where Ba had 8 O at 2.57 to 3.11 Å. At a charge of +1, it has 7 O at 2.52 to 2.92 Å, where Ba had 8 O at 2.57 to 3.11 Å (of which 1 O is now 3.62 Å away), and lies 0.4 Å off the site, and one O atom has moved 1.4 Å off its site, and two O have formed a bond of 1.48 Å.", "At a charge of +1, HSE06 leaves a force of 0.7 eV/Å, net of any in the perfect cell, on an atom, so that state might gain up to some tenths of an eV by relaxing.", "The remaining notes are on the crystal's structure and ground state.", "The crystal lies 35 meV per atom above another structure of this formula, one from the Materials Project in space group I4_1/a."]}, "run_times": {"this_property": ["Our DFT code, r²SCAN single point (48 atoms, 18 k-points): 12 s on 16 vCPUs (AMD EPYC).", "Our DFT code, HSE06 single point with band energies (48 atoms, 8 k-points, bands at 1 k-point): 2.3 min on 32 vCPUs (AMD EPYC).", "Our DFT code, r²SCAN single point with band energies (48 atoms, 32 k-points, bands at 4 k-points): 16 s on 16 vCPUs (AMD EPYC).", "Our DFT code, r²SCAN DFPT Γ-point phonons, permittivity and Born charges with their ground state (48 atoms, 18 k-points, further k-points of its own for the field's response): 4.6 min on 16 vCPUs (AMD EPYC).", "pydefect, finite-size charge corrections, 12 runs: 2 to 4 s each on 4 vCPUs, summing to 35 s.", "Its runs, timed or not, include those on the perfect crystal, and the semilocal search for the defect's structures."]}}